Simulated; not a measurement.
{"material": "amorphous Ga₀.₆Sr₀.₄O₁.₃ on GaN", "family": "amorphous insulators on GaN and silicon carbide", "design": {"channel": "GaN", "host": "Ga", "guest": "Sr", "share": 0.4, "nitrogen": 0}, "what": "one periodic stack of amorphous Ga₀.₆Sr₀.₄O₁.₃ and GaN(0001), with two interfaces", "formula": "Ga150Sr20H18N120O74", "method": "Quenched from the melt with the learned potential PET-MAD, and partly relaxed in r²SCAN with the channel's inner planes held. The barriers use this stack's line-up, HSE06 edges for the channel, and dielectric-dependent PBE0 edges for the vibrating glass. The channel is two mirrored halves, whose backs are capped with hydrogen and face each other across a gap.", "check_against_measurements": {"summary": "Barriers for holes were compared with 18 photoemission values from three groups, mostly of simple oxides on GaN. A change of insulator within one group's values was 0.63 eV off, against 1.03 eV for predicting no change, but among the metal oxides alone it was hardly better than predicting no change. Barriers for electrons failed the same check (1.6 eV off, no better than no change), and oxynitrides, the interface's own dipole and the other properties are unchecked.", "properties": {"barrier for holes": {"bar": "missed, with an error in a change of 0.63 eV, where 0.5 was allowed and predicting no change gives 1.03", "least_change_taken_as_resolved": "0.65 eV"}}, "failed": {"barrier for electrons": "an error in a change of 1.63 eV, against a bar of 0.50 and 1.60 for predicting no change"}}, "known_limit": "Against 12 measured cases on GaN and SiC, ten of this method's conduction edges were within about 0.8 eV, as often high as low. MgO's was about 3 eV too low, and that of an oxide of Al and Ti 1.5 eV too high. So a change in the barrier for electrons between insulators was no better than predicting none.", "caveats": ["By our own rule, a cell is partly crystallised if its cations' strongest Bragg peak is over half a perfect crystal's. Glassy ones have 0.15 to 0.4 of it, and some lie between.", "The hybrid's gaps of these glasses can miss those of real films by about 2 eV either way. Silica's is 9.9 eV against a measured 8.9 (Afanas'ev and Stesmans, 2000), and MgO's barriers on GaN are 2.3 eV for holes and 0.1 for electrons, against a measured 1.2 and 2.8 (Supardan and colleagues, 2019)."], "against_photoemission": "This very pair wasn't compared. In the check's Ga₂O₃ on GaN, the insulator's conduction edge over the channel's valence edge is 0.38 eV below one group's measured value, and the barrier for holes is within 0.1 eV of one group's measured value. This design may miss by another amount.", "quench_ps": 13.8, "partly_crystallised": false, "strongest_bragg_peak_of_the_cations": 0.214, "barriers_ev": {"electrons": 1.097, "holes": 0.76}, "r2scan_gap_at_one_k_point_ev": 1.887, "largest_force_left_ev_angstrom": 0.064, "structure_from_learned_potential": {"lattice_angstrom": [[9.567, 5.524, 0.0], [-9.567, 5.524, 0.0], [0.0, 0.0, 48.455]], "sites_fractional": [["Ga", 0.0035, 0.4999, 0.5785], ["Ga", 0.1685, 0.8296, 0.5805], ["Ga", 0.0006, 0.9965, 0.579], ["Ga", 0.164, 0.3289, 0.58], ["Ga", 0.3327, 0.6605, 0.579], ["Ga", 0.3323, 0.1635, 0.577], ["Ga", 0.5034, 0.5007, 0.5788], ["Ga", 0.6652, 0.8303, 0.5807], ["Ga", 0.5029, 0.9988, 0.5753], ["Ga", 0.6676, 0.3327, 0.5757], ["Ga", 0.8341, 0.664, 0.5809], ["Ga", 0.8335, 0.1638, 0.5796], ["N", 0.1687, 0.6656, 0.5657], ["N", 0.3325, 0.9971, 0.5653], ["N", 0.1659, 0.1635, 0.5657], ["N", 0.3322, 0.4948, 0.5661], ["N", 0.5005, 0.8295, 0.5657], ["N", 0.4994, 0.3314, 0.5649], ["N", 0.6691, 0.6663, 0.5661], ["N", 0.8325, 0.9974, 0.5664], ["N", 0.6695, 0.1659, 0.5645], ["N", 0.8349, 0.5005, 0.5657], ["N", 0.0022, 0.8289, 0.5666], ["N", 0.0005, 0.3304, 0.5658], ["Ga", 0.1672, 0.667, 0.5256], ["Ga", 0.3322, 0.9991, 0.5251], ["Ga", 0.166, 0.1664, 0.5254], ["Ga", 0.3328, 0.499, 0.5258], ["Ga", 0.5005, 0.8319, 0.5254], ["Ga", 0.4996, 0.3335, 0.5248], ["Ga", 0.6675, 0.667, 0.5259], ["Ga", 0.8329, 0.9995, 0.526], ["Ga", 0.668, 0.1667, 0.5246], ["Ga", 0.8343, 0.5014, 0.5254], ["Ga", 0.0003, 0.8324, 0.5262], ["Ga", 0.0002, 0.3328, 0.5257], ["N", 0.0, 0.5, 0.5122], ["N", 0.1667, 0.8333, 0.5122], ["N", 0.0, 0.0, 0.5122], ["N", 0.1667, 0.3333, 0.5122], ["N", 0.3333, 0.6667, 0.5122], ["N", 0.3333, 0.1667, 0.5122], ["N", 0.5, 0.5, 0.5122], ["N", 0.6667, 0.8333, 0.5122], ["N", 0.5, 0.0, 0.5122], ["N", 0.6667, 0.3333, 0.5122], ["N", 0.8333, 0.6667, 0.5122], ["N", 0.8333, 0.1667, 0.5122], ["Ga", 0.0, 0.5, 0.4718], ["Ga", 0.1667, 0.8333, 0.4718], ["Ga", 0.0, 0.0, 0.4718], ["Ga", 0.1667, 0.3333, 0.4718], ["Ga", 0.3333, 0.6667, 0.4718], ["Ga", 0.3333, 0.1667, 0.4718], ["Ga", 0.5, 0.5, 0.4718], ["Ga", 0.6667, 0.8333, 0.4718], ["Ga", 0.5, 0.0, 0.4718], ["Ga", 0.6667, 0.3333, 0.4718], ["Ga", 0.8333, 0.6667, 0.4718], ["Ga", 0.8333, 0.1667, 0.4718], ["N", 0.1667, 0.6667, 0.4586], ["N", 0.3333, 1.0, 0.4586], ["N", 0.1667, 0.1667, 0.4586], ["N", 0.3333, 0.5, 0.4586], ["N", 0.5, 0.8333, 0.4586], ["N", 0.5, 0.3333, 0.4586], ["N", 0.6667, 0.6667, 0.4586], ["N", 0.8333, 1.0, 0.4586], ["N", 0.6667, 0.1667, 0.4586], ["N", 0.8333, 0.5, 0.4586], ["N", 0.0, 0.8333, 0.4586], ["N", 1.0, 0.3333, 0.4586], ["Ga", 0.1667, 0.6667, 0.4182], ["Ga", 0.3333, 1.0, 0.4182], ["Ga", 0.1667, 0.1667, 0.4182], ["Ga", 0.3333, 0.5, 0.4182], ["Ga", 0.5, 0.8333, 0.4182], ["Ga", 0.5, 0.3333, 0.4182], ["Ga", 0.6667, 0.6667, 0.4182], ["Ga", 0.8333, 1.0, 0.4182], ["Ga", 0.6667, 0.1667, 0.4182], ["Ga", 0.8333, 0.5, 0.4182], ["Ga", 0.0, 0.8333, 0.4182], ["Ga", 1.0, 0.3333, 0.4182], ["N", 0.0, 0.5, 0.405], ["N", 0.1667, 0.8333, 0.405], ["N", 0.0, 0.0, 0.405], ["N", 0.1667, 0.3333, 0.405], ["N", 0.3333, 0.6667, 0.405], ["N", 0.3333, 0.1667, 0.405], ["N", 0.5, 0.5, 0.405], ["N", 0.6667, 0.8333, 0.405], ["N", 0.5, 0.0, 0.405], ["N", 0.6667, 0.3333, 0.405], ["N", 0.8333, 0.6667, 0.405], ["N", 0.8333, 0.1667, 0.405], ["Ga", 0.0, 0.5, 0.3646], ["Ga", 0.1667, 0.8333, 0.3646], ["Ga", 0.0, 0.0, 0.3646], ["Ga", 0.1667, 0.3333, 0.3646], ["Ga", 0.3333, 0.6667, 0.3646], ["Ga", 0.3333, 0.1667, 0.3646], ["Ga", 0.5, 0.5, 0.3646], ["Ga", 0.6667, 0.8333, 0.3646], ["Ga", 0.5, 0.0, 0.3646], ["Ga", 0.6667, 0.3333, 0.3646], ["Ga", 0.8333, 0.6667, 0.3646], ["Ga", 0.8333, 0.1667, 0.3646], ["N", 0.1667, 0.6667, 0.3514], ["N", 0.3333, 1.0, 0.3514], ["N", 0.1667, 0.1667, 0.3514], ["N", 0.3333, 0.5, 0.3514], ["N", 0.5, 0.8333, 0.3514], ["N", 0.5, 0.3333, 0.3514], ["N", 0.6667, 0.6667, 0.3514], ["N", 0.8333, 1.0, 0.3514], ["N", 0.6667, 0.1667, 0.3514], ["N", 0.8333, 0.5, 0.3514], ["N", 0.0, 0.8333, 0.3514], ["N", 1.0, 0.3333, 0.3514], ["H", 0.3333, 1.0, 0.3304], ["H", 0.1667, 0.1667, 0.3304], ["H", 0.3333, 0.5, 0.3304], ["H", 0.5, 0.8333, 0.3304], ["H", 0.6667, 0.6667, 0.3304], ["H", 0.6667, 0.1667, 0.3304], ["H", 0.8333, 0.5, 0.3304], ["H", 0.0, 0.8333, 0.3304], ["H", 1.0, 0.3333, 0.3304], ["Ga", 0.0016, 0.4985, 0.9975], ["Ga", 0.1663, 0.8302, 0.0008], ["Ga", 1.0, 0.9992, 0.9995], ["Ga", 0.1665, 0.3305, 0.0007], ["Ga", 0.33, 0.663, 0.9978], ["Ga", 0.3318, 0.1664, 0.003], ["Ga", 0.4994, 0.5013, 0.0023], ["Ga", 0.665, 0.8285, 0.0018], ["Ga", 0.5012, 0.0018, 0.9995], ["Ga", 0.6643, 0.3348, 0.001], ["Ga", 0.8364, 0.6666, 0.0001], ["Ga", 0.8314, 0.1659, 0.0015], ["N", 0.1658, 0.6637, 0.013], ["N", 0.3348, 0.9991, 0.0135], ["N", 0.1641, 0.1635, 0.0141], ["N", 0.333, 0.5006, 0.0137], ["N", 0.4978, 0.8327, 0.0117], ["N", 0.4987, 0.334, 0.0144], ["N", 0.6689, 0.6655, 0.0142], ["N", 0.8315, 0.9978, 0.0134], ["N", 0.6645, 0.1672, 0.0134], ["N", 0.8351, 0.4984, 0.0124], ["N", 0.0008, 0.8339, 0.0132], ["N", 0.9982, 0.3319, 0.013], ["Ga", 0.1665, 0.6656, 0.0531], ["Ga", 0.3336, 0.9994, 0.0538], ["Ga", 0.1658, 0.1663, 0.054], ["Ga", 0.3331, 0.5005, 0.0537], ["Ga", 0.4988, 0.8328, 0.0531], ["Ga", 0.5003, 0.3336, 0.0544], ["Ga", 0.6675, 0.6665, 0.0542], ["Ga", 0.8337, 0.9999, 0.0537], ["Ga", 0.6661, 0.1665, 0.0538], ["Ga", 0.8346, 0.5001, 0.0531], ["Ga", 0.0003, 0.8337, 0.0535], ["Ga", 0.0, 0.334, 0.0534], ["N", 0.0, 0.5, 0.0668], ["N", 0.1667, 0.8333, 0.0668], ["N", 0.0, 0.0, 0.0668], ["N", 0.1667, 0.3333, 0.0668], ["N", 0.3333, 0.6667, 0.0668], ["N", 0.3333, 0.1667, 0.0668], ["N", 0.5, 0.5, 0.0668], ["N", 0.6667, 0.8333, 0.0668], ["N", 0.5, 0.0, 0.0668], ["N", 0.6667, 0.3333, 0.0668], ["N", 0.8333, 0.6667, 0.0668], ["N", 0.8333, 0.1667, 0.0668], ["Ga", 0.0, 0.5, 0.1072], ["Ga", 0.1667, 0.8333, 0.1072], ["Ga", 0.0, 0.0, 0.1072], ["Ga", 0.1667, 0.3333, 0.1072], ["Ga", 0.3333, 0.6667, 0.1072], ["Ga", 0.3333, 0.1667, 0.1072], ["Ga", 0.5, 0.5, 0.1072], ["Ga", 0.6667, 0.8333, 0.1072], ["Ga", 0.5, 0.0, 0.1072], ["Ga", 0.6667, 0.3333, 0.1072], ["Ga", 0.8333, 0.6667, 0.1072], ["Ga", 0.8333, 0.1667, 0.1072], ["N", 0.1667, 0.6667, 0.1204], ["N", 0.3333, 1.0, 0.1204], ["N", 0.1667, 0.1667, 0.1204], ["N", 0.3333, 0.5, 0.1204], ["N", 0.5, 0.8333, 0.1204], ["N", 0.5, 0.3333, 0.1204], ["N", 0.6667, 0.6667, 0.1204], ["N", 0.8333, 1.0, 0.1204], ["N", 0.6667, 0.1667, 0.1204], ["N", 0.8333, 0.5, 0.1204], ["N", 0.0, 0.8333, 0.1204], ["N", 1.0, 0.3333, 0.1204], ["Ga", 0.1667, 0.6667, 0.1608], ["Ga", 0.3333, 1.0, 0.1608], ["Ga", 0.1667, 0.1667, 0.1608], ["Ga", 0.3333, 0.5, 0.1608], ["Ga", 0.5, 0.8333, 0.1608], ["Ga", 0.5, 0.3333, 0.1608], ["Ga", 0.6667, 0.6667, 0.1608], ["Ga", 0.8333, 1.0, 0.1608], ["Ga", 0.6667, 0.1667, 0.1608], ["Ga", 0.8333, 0.5, 0.1608], ["Ga", 0.0, 0.8333, 0.1608], ["Ga", 1.0, 0.3333, 0.1608], ["N", 0.0, 0.5, 0.174], ["N", 0.1667, 0.8333, 0.174], ["N", 0.0, 0.0, 0.174], ["N", 0.1667, 0.3333, 0.174], ["N", 0.3333, 0.6667, 0.174], ["N", 0.3333, 0.1667, 0.174], ["N", 0.5, 0.5, 0.174], ["N", 0.6667, 0.8333, 0.174], ["N", 0.5, 0.0, 0.174], ["N", 0.6667, 0.3333, 0.174], ["N", 0.8333, 0.6667, 0.174], ["N", 0.8333, 0.1667, 0.174], ["Ga", 0.0, 0.5, 0.2144], ["Ga", 0.1667, 0.8333, 0.2144], ["Ga", 0.0, 0.0, 0.2144], ["Ga", 0.1667, 0.3333, 0.2144], ["Ga", 0.3333, 0.6667, 0.2144], ["Ga", 0.3333, 0.1667, 0.2144], ["Ga", 0.5, 0.5, 0.2144], ["Ga", 0.6667, 0.8333, 0.2144], ["Ga", 0.5, 0.0, 0.2144], ["Ga", 0.6667, 0.3333, 0.2144], ["Ga", 0.8333, 0.6667, 0.2144], ["Ga", 0.8333, 0.1667, 0.2144], ["N", 0.1667, 0.6667, 0.2276], ["N", 0.3333, 1.0, 0.2276], ["N", 0.1667, 0.1667, 0.2276], ["N", 0.3333, 0.5, 0.2276], ["N", 0.5, 0.8333, 0.2276], ["N", 0.5, 0.3333, 0.2276], ["N", 0.6667, 0.6667, 0.2276], ["N", 0.8333, 1.0, 0.2276], ["N", 0.6667, 0.1667, 0.2276], ["N", 0.8333, 0.5, 0.2276], ["N", 0.0, 0.8333, 0.2276], ["N", 1.0, 0.3333, 0.2276], ["H", 0.3333, 1.0, 0.2487], ["H", 0.1667, 0.1667, 0.2487], ["H", 0.3333, 0.5, 0.2487], ["H", 0.5, 0.8333, 0.2487], ["H", 0.6667, 0.6667, 0.2487], ["H", 0.6667, 0.1667, 0.2487], ["H", 0.8333, 0.5, 0.2487], ["H", 0.0, 0.8333, 0.2487], ["H", 1.0, 0.3333, 0.2487], ["Ga", 0.4867, 0.3356, 0.9477], ["Ga", 0.643, 0.6926, 0.8776], ["O", 0.9661, 0.3985, 0.7976], ["O", 0.5198, 0.1847, 0.6645], ["O", 0.2076, 0.1374, 0.6867], ["O", 0.0407, 0.7371, 0.8264], ["O", 0.0276, 0.101, 0.8071], ["Sr", 0.5457, 0.2785, 0.7628], ["O", 0.527, 0.9988, 0.8951], ["O", 0.3959, 0.8245, 0.6646], ["Ga", 0.1149, 0.6808, 0.8539], ["Ga", 0.6763, 0.1869, 0.9444], ["O", 0.2663, 0.0972, 0.8268], ["O", 0.3261, 0.6484, 0.96], ["O", 0.7356, 0.8239, 0.7475], ["O", 0.8765, 0.885, 0.6666], ["O", 0.0475, 0.7437, 0.687], ["O", 0.1812, 0.8428, 0.9632], ["O", 0.83, 0.178, 0.6177], ["Ga", 0.3694, 0.0094, 0.8864], ["O", 0.3329, 0.9945, 0.7043], ["Ga", 0.421, 0.8912, 0.6994], ["O", 0.7581, 0.9594, 0.9156], ["O", 0.476, 0.1591, 0.8638], ["O", 0.4986, 0.485, 0.6166], ["O", 0.1735, 0.3335, 0.9637], ["Ga", 0.4582, 0.1835, 0.8266], ["O", 0.8403, 0.3904, 0.6644], ["O", 0.1631, 0.4327, 0.9109], ["Sr", 0.4845, 0.6543, 0.6552], ["Ga", 0.1722, 0.4818, 0.9468], ["O", 0.4588, 0.6896, 0.746], ["O", 0.9921, 0.9807, 0.6166], ["O", 0.5373, 0.9364, 0.8391], ["O", 0.5231, 0.298, 0.7126], ["O", 0.6438, 0.9772, 0.7784], ["Ga", 0.6089, 0.886, 0.7453], ["O", 0.3055, 0.3812, 0.8222], ["O", 0.7908, 0.1319, 0.9635], ["O", 0.022, 0.5035, 0.9596], ["Sr", 0.1699, 0.1791, 0.9265], ["O", 0.2679, 0.5449, 0.6873], ["O", 0.6834, 0.631, 0.9107], ["O", 0.9935, 0.4924, 0.6159], ["O", 0.8069, 0.1053, 0.8618], ["Sr", 0.1982, 0.9133, 0.7866], ["O", 0.3402, 0.6709, 0.6169], ["Sr", 0.3112, 0.4434, 0.8741], ["Ga", 0.5184, 0.4652, 0.7154], ["O", 0.5381, 0.6323, 0.7992], ["O", 0.6643, 0.3167, 0.6146], ["O", 0.1442, 0.4824, 0.7501], ["Ga", 0.162, 0.8307, 0.7162], ["O", 0.5271, 0.5044, 0.964], ["Sr", 0.6729, 0.4801, 0.6524], ["Sr", 0.0363, 0.9498, 0.8451], ["O", 0.3394, 0.1689, 0.9643], ["Sr", 0.7271, 0.2332, 0.7014], ["Ga", 0.8265, 0.8279, 0.631], ["Ga", 0.856, 0.0024, 0.8832], ["O", 0.6672, 0.8216, 0.6187], ["O", 0.0406, 0.2522, 0.6944], ["Ga", 0.4033, 0.7809, 0.8581], ["O", 0.4997, 0.0052, 0.6142], ["O", 0.3316, 0.4084, 0.7232], ["O", 0.0771, 0.8824, 0.7414], ["Ga", 0.2299, 0.3548, 0.6892], ["Sr", 0.1256, 0.1384, 0.7348], ["O", 0.1682, 0.3078, 0.6181], ["Sr", 0.0975, 0.582, 0.6617], ["Sr", 0.9411, 0.3395, 0.8854], ["O", 0.7386, 0.2878, 0.8497], ["O", 0.6742, 0.8147, 0.9628], ["Sr", 0.8342, 0.4884, 0.8219], ["O", 0.9889, 0.0134, 0.9616], ["O", 0.619, 0.5202, 0.7487], ["Ga", 0.4951, 0.9352, 0.8009], ["Ga", 0.8254, 0.9919, 0.9497], ["O", 0.6242, 0.595, 0.6896], ["Sr", 0.641, 0.3913, 0.8861], ["Ga", 0.323, 0.0027, 0.9495], ["Ga", 0.6386, 0.1057, 0.8646], ["O", 0.5692, 0.3672, 0.8125], ["O", 0.564, 0.5291, 0.8569], ["Ga", 0.3359, 0.3329, 0.6291], ["O", 0.3466, 0.1722, 0.6168], ["O", 0.8384, 0.6686, 0.9621], ["Ga", 0.2905, 0.5825, 0.7253], ["O", 0.8003, 0.3405, 0.745], ["O", 0.8276, 0.6685, 0.6193], ["Sr", 0.0092, 0.6783, 0.9286], ["O", 0.1971, 0.833, 0.6188], ["O", 0.9748, 0.5755, 0.8787], ["O", 0.8041, 0.8353, 0.8651], ["O", 0.2427, 0.612, 0.847], ["Ga", 0.503, 0.1604, 0.6282], ["O", 0.2871, 0.1868, 0.7714], ["O", 0.4948, 0.1008, 0.798], ["Ga", 0.2168, 0.2058, 0.8042], ["Ga", 0.3863, 0.1723, 0.6896], ["Sr", 0.8446, 0.7609, 0.7106], ["Ga", 0.8382, 0.3391, 0.6288], ["Ga", 0.9653, 0.4096, 0.7603], ["O", 0.3761, 0.3815, 0.665], ["Ga", 0.3604, 0.8367, 0.6285], ["O", 0.258, 0.9987, 0.9148], ["O", 0.0456, 0.1072, 0.8843], ["Sr", 0.2616, 0.5612, 0.7962], ["Sr", 0.4996, 0.8195, 0.927], ["Sr", 0.121, 0.9354, 0.6543], ["Sr", 0.8374, 0.1407, 0.8104], ["Ga", 0.5015, 0.4843, 0.8205], ["O", 0.7398, 0.273, 0.9126], ["O", 0.4817, 0.7069, 0.8823], ["O", 0.6357, 0.315, 0.9626], ["O", 0.4279, 0.3249, 0.9132], ["Ga", 0.6826, 0.6582, 0.9473], ["O", 0.3237, 0.7957, 0.7943], ["O", 0.5956, 0.9751, 0.7146], ["O", 0.2788, 0.7529, 0.7216], ["Ga", 0.5974, 0.6576, 0.7636], ["O", 0.2717, 0.8335, 0.8709], ["O", 0.4992, 0.02, 0.9587], ["Sr", 0.9708, 0.1373, 0.6506]]}, "structure_after_r2scan": {"lattice_angstrom": [[9.567, 5.524, 0.0], [-9.567, 5.524, 0.0], [0.0, 0.0, 48.455]], "sites_fractional": [["Ga", 0.0025, 0.5012, 0.5798], ["Ga", 0.1678, 0.8318, 0.5806], ["Ga", 0.0001, 0.9981, 0.579], ["Ga", 0.1636, 0.3309, 0.5798], ["Ga", 0.3325, 0.6629, 0.5793], ["Ga", 0.3308, 0.1648, 0.577], ["Ga", 0.5027, 0.5023, 0.5789], ["Ga", 0.6639, 0.8319, 0.5799], ["Ga", 0.502, 0.0009, 0.576], ["Ga", 0.6662, 0.3336, 0.5758], ["Ga", 0.8335, 0.666, 0.5807], ["Ga", 0.8331, 0.1652, 0.5795], ["N", 0.1673, 0.6664, 0.5661], ["N", 0.3319, 0.9989, 0.5652], ["N", 0.1649, 0.165, 0.5655], ["N", 0.3324, 0.4973, 0.5661], ["N", 0.4993, 0.832, 0.5656], ["N", 0.4986, 0.3329, 0.565], ["N", 0.6682, 0.6673, 0.5659], ["N", 0.8323, 0.999, 0.5662], ["N", 0.6686, 0.167, 0.5646], ["N", 0.8345, 0.5016, 0.566], ["N", 0.0018, 0.8309, 0.5665], ["N", 1.0, 0.3328, 0.566], ["Ga", 0.1667, 0.6668, 0.526], ["Ga", 0.3322, 0.9992, 0.5252], ["Ga", 0.1658, 0.1666, 0.5254], ["Ga", 0.3329, 0.4995, 0.5259], ["Ga", 0.5002, 0.8324, 0.5254], ["Ga", 0.4996, 0.3338, 0.525], ["Ga", 0.6673, 0.6669, 0.5259], ["Ga", 0.833, 0.9999, 0.526], ["Ga", 0.6677, 0.1667, 0.5248], ["Ga", 0.8346, 0.5016, 0.5257], ["Ga", 0.0003, 0.8327, 0.5262], ["Ga", 0.0002, 0.3334, 0.5259], ["N", 0.0, 0.5, 0.5122], ["N", 0.1667, 0.8333, 0.5122], ["N", 0.0, 0.0, 0.5122], ["N", 0.1667, 0.3333, 0.5122], ["N", 0.3333, 0.6667, 0.5122], ["N", 0.3333, 0.1667, 0.5122], ["N", 0.5, 0.5, 0.5122], ["N", 0.6667, 0.8333, 0.5122], ["N", 0.5, 0.0, 0.5122], ["N", 0.6667, 0.3333, 0.5122], ["N", 0.8333, 0.6667, 0.5122], ["N", 0.8333, 0.1667, 0.5122], ["Ga", 0.0, 0.5, 0.4718], ["Ga", 0.1667, 0.8333, 0.4718], ["Ga", 0.0, 0.0, 0.4718], ["Ga", 0.1667, 0.3333, 0.4718], ["Ga", 0.3333, 0.6667, 0.4718], ["Ga", 0.3333, 0.1667, 0.4718], ["Ga", 0.5, 0.5, 0.4718], ["Ga", 0.6667, 0.8333, 0.4718], ["Ga", 0.5, 0.0, 0.4718], ["Ga", 0.6667, 0.3333, 0.4718], ["Ga", 0.8333, 0.6667, 0.4718], ["Ga", 0.8333, 0.1667, 0.4718], ["N", 0.1667, 0.6667, 0.4586], ["N", 0.3333, 1.0, 0.4586], ["N", 0.1667, 0.1667, 0.4586], ["N", 0.3333, 0.5, 0.4586], ["N", 0.5, 0.8333, 0.4586], ["N", 0.5, 0.3333, 0.4586], ["N", 0.6667, 0.6667, 0.4586], ["N", 0.8333, 1.0, 0.4586], ["N", 0.6667, 0.1667, 0.4586], ["N", 0.8333, 0.5, 0.4586], ["N", 0.0, 0.8333, 0.4586], ["N", 1.0, 0.3333, 0.4586], ["Ga", 0.1667, 0.6667, 0.4182], ["Ga", 0.3333, 1.0, 0.4182], ["Ga", 0.1667, 0.1667, 0.4182], ["Ga", 0.3333, 0.5, 0.4182], ["Ga", 0.5, 0.8333, 0.4182], ["Ga", 0.5, 0.3333, 0.4182], ["Ga", 0.6667, 0.6667, 0.4182], ["Ga", 0.8333, 1.0, 0.4182], ["Ga", 0.6667, 0.1667, 0.4182], ["Ga", 0.8333, 0.5, 0.4182], ["Ga", 0.0, 0.8333, 0.4182], ["Ga", 1.0, 0.3333, 0.4182], ["N", 0.0, 0.5, 0.405], ["N", 0.1667, 0.8333, 0.405], ["N", 0.0, 0.0, 0.405], ["N", 0.1667, 0.3333, 0.405], ["N", 0.3333, 0.6667, 0.405], ["N", 0.3333, 0.1667, 0.405], ["N", 0.5, 0.5, 0.405], ["N", 0.6667, 0.8333, 0.405], ["N", 0.5, 0.0, 0.405], ["N", 0.6667, 0.3333, 0.405], ["N", 0.8333, 0.6667, 0.405], ["N", 0.8333, 0.1667, 0.405], ["Ga", 0.0, 0.5, 0.3646], ["Ga", 0.1667, 0.8333, 0.3646], ["Ga", 0.0, 0.0, 0.3646], ["Ga", 0.1667, 0.3333, 0.3646], ["Ga", 0.3333, 0.6667, 0.3646], ["Ga", 0.3333, 0.1667, 0.3646], ["Ga", 0.5, 0.5, 0.3646], ["Ga", 0.6667, 0.8333, 0.3646], ["Ga", 0.5, 0.0, 0.3646], ["Ga", 0.6667, 0.3333, 0.3646], ["Ga", 0.8333, 0.6667, 0.3646], ["Ga", 0.8333, 0.1667, 0.3646], ["N", 0.1667, 0.6667, 0.3514], ["N", 0.3333, 1.0, 0.3514], ["N", 0.1667, 0.1667, 0.3514], ["N", 0.3333, 0.5, 0.3514], ["N", 0.5, 0.8333, 0.3514], ["N", 0.5, 0.3333, 0.3514], ["N", 0.6667, 0.6667, 0.3514], ["N", 0.8333, 1.0, 0.3514], ["N", 0.6667, 0.1667, 0.3514], ["N", 0.8333, 0.5, 0.3514], ["N", 0.0, 0.8333, 0.3514], ["N", 1.0, 0.3333, 0.3514], ["H", 0.3333, 1.0, 0.3304], ["H", 0.1667, 0.1667, 0.3304], ["H", 0.3333, 0.5, 0.3304], ["H", 0.5, 0.8333, 0.3304], ["H", 0.6667, 0.6667, 0.3304], ["H", 0.6667, 0.1667, 0.3304], ["H", 0.8333, 0.5, 0.3304], ["H", 0.0, 0.8333, 0.3304], ["H", 1.0, 0.3333, 0.3304], ["Ga", 0.0019, 0.501, 0.9974], ["Ga", 0.1676, 0.8322, 0.0012], ["Ga", 0.0008, 0.0014, 0.9992], ["Ga", 0.1669, 0.3326, 0.0007], ["Ga", 0.3303, 0.6644, 0.998], ["Ga", 0.3327, 0.1686, 0.0032], ["Ga", 0.5004, 0.5029, 0.0022], ["Ga", 0.6658, 0.8306, 0.002], ["Ga", 0.5014, 0.0034, 0.9996], ["Ga", 0.6661, 0.3364, 0.0006], ["Ga", 0.8365, 0.6685, 0.9999], ["Ga", 0.8325, 0.1685, 0.0012], ["N", 0.1664, 0.6651, 0.0132], ["N", 0.3361, 0.0015, 0.0137], ["N", 0.1648, 0.1654, 0.014], ["N", 0.3342, 0.5022, 0.0137], ["N", 0.4983, 0.8344, 0.0118], ["N", 0.5008, 0.3358, 0.0142], ["N", 0.6694, 0.6673, 0.0143], ["N", 0.8327, 0.0006, 0.0133], ["N", 0.6653, 0.1687, 0.0133], ["N", 0.8356, 0.5005, 0.0123], ["N", 0.0014, 0.8358, 0.0131], ["N", 0.9987, 0.3342, 0.013], ["Ga", 0.1664, 0.6656, 0.0532], ["Ga", 0.3338, 0.9997, 0.0539], ["Ga", 0.1656, 0.1664, 0.0539], ["Ga", 0.3332, 0.5007, 0.0536], ["Ga", 0.4987, 0.833, 0.0531], ["Ga", 0.5006, 0.334, 0.0543], ["Ga", 0.6676, 0.6667, 0.0542], ["Ga", 0.8339, 0.0004, 0.0536], ["Ga", 0.6662, 0.1668, 0.0537], ["Ga", 0.8347, 0.5004, 0.053], ["Ga", 0.0001, 0.8339, 0.0534], ["Ga", 1.0, 0.3343, 0.0533], ["N", 0.0, 0.5, 0.0668], ["N", 0.1667, 0.8333, 0.0668], ["N", 0.0, 0.0, 0.0668], ["N", 0.1667, 0.3333, 0.0668], ["N", 0.3333, 0.6667, 0.0668], ["N", 0.3333, 0.1667, 0.0668], ["N", 0.5, 0.5, 0.0668], ["N", 0.6667, 0.8333, 0.0668], ["N", 0.5, 0.0, 0.0668], ["N", 0.6667, 0.3333, 0.0668], ["N", 0.8333, 0.6667, 0.0668], ["N", 0.8333, 0.1667, 0.0668], ["Ga", 0.0, 0.5, 0.1072], ["Ga", 0.1667, 0.8333, 0.1072], ["Ga", 0.0, 0.0, 0.1072], ["Ga", 0.1667, 0.3333, 0.1072], ["Ga", 0.3333, 0.6667, 0.1072], ["Ga", 0.3333, 0.1667, 0.1072], ["Ga", 0.5, 0.5, 0.1072], ["Ga", 0.6667, 0.8333, 0.1072], ["Ga", 0.5, 0.0, 0.1072], ["Ga", 0.6667, 0.3333, 0.1072], ["Ga", 0.8333, 0.6667, 0.1072], ["Ga", 0.8333, 0.1667, 0.1072], ["N", 0.1667, 0.6667, 0.1204], ["N", 0.3333, 1.0, 0.1204], ["N", 0.1667, 0.1667, 0.1204], ["N", 0.3333, 0.5, 0.1204], ["N", 0.5, 0.8333, 0.1204], ["N", 0.5, 0.3333, 0.1204], ["N", 0.6667, 0.6667, 0.1204], ["N", 0.8333, 1.0, 0.1204], ["N", 0.6667, 0.1667, 0.1204], ["N", 0.8333, 0.5, 0.1204], ["N", 0.0, 0.8333, 0.1204], ["N", 1.0, 0.3333, 0.1204], ["Ga", 0.1667, 0.6667, 0.1608], ["Ga", 0.3333, 1.0, 0.1608], ["Ga", 0.1667, 0.1667, 0.1608], ["Ga", 0.3333, 0.5, 0.1608], ["Ga", 0.5, 0.8333, 0.1608], ["Ga", 0.5, 0.3333, 0.1608], ["Ga", 0.6667, 0.6667, 0.1608], ["Ga", 0.8333, 1.0, 0.1608], ["Ga", 0.6667, 0.1667, 0.1608], ["Ga", 0.8333, 0.5, 0.1608], ["Ga", 0.0, 0.8333, 0.1608], ["Ga", 1.0, 0.3333, 0.1608], ["N", 0.0, 0.5, 0.174], ["N", 0.1667, 0.8333, 0.174], ["N", 0.0, 0.0, 0.174], ["N", 0.1667, 0.3333, 0.174], ["N", 0.3333, 0.6667, 0.174], ["N", 0.3333, 0.1667, 0.174], ["N", 0.5, 0.5, 0.174], ["N", 0.6667, 0.8333, 0.174], ["N", 0.5, 0.0, 0.174], ["N", 0.6667, 0.3333, 0.174], ["N", 0.8333, 0.6667, 0.174], ["N", 0.8333, 0.1667, 0.174], ["Ga", 0.0, 0.5, 0.2144], ["Ga", 0.1667, 0.8333, 0.2144], ["Ga", 0.0, 0.0, 0.2144], ["Ga", 0.1667, 0.3333, 0.2144], ["Ga", 0.3333, 0.6667, 0.2144], ["Ga", 0.3333, 0.1667, 0.2144], ["Ga", 0.5, 0.5, 0.2144], ["Ga", 0.6667, 0.8333, 0.2144], ["Ga", 0.5, 0.0, 0.2144], ["Ga", 0.6667, 0.3333, 0.2144], ["Ga", 0.8333, 0.6667, 0.2144], ["Ga", 0.8333, 0.1667, 0.2144], ["N", 0.1667, 0.6667, 0.2276], ["N", 0.3333, 1.0, 0.2276], ["N", 0.1667, 0.1667, 0.2276], ["N", 0.3333, 0.5, 0.2276], ["N", 0.5, 0.8333, 0.2276], ["N", 0.5, 0.3333, 0.2276], ["N", 0.6667, 0.6667, 0.2276], ["N", 0.8333, 1.0, 0.2276], ["N", 0.6667, 0.1667, 0.2276], ["N", 0.8333, 0.5, 0.2276], ["N", 0.0, 0.8333, 0.2276], ["N", 1.0, 0.3333, 0.2276], ["H", 0.3333, 1.0, 0.2487], ["H", 0.1667, 0.1667, 0.2487], ["H", 0.3333, 0.5, 0.2487], ["H", 0.5, 0.8333, 0.2487], ["H", 0.6667, 0.6667, 0.2487], ["H", 0.6667, 0.1667, 0.2487], ["H", 0.8333, 0.5, 0.2487], ["H", 0.0, 0.8333, 0.2487], ["H", 1.0, 0.3333, 0.2487], ["Ga", 0.4919, 0.3384, 0.9478], ["Ga", 0.6351, 0.7043, 0.8776], ["O", 0.9595, 0.3963, 0.7974], ["O", 0.5062, 0.2007, 0.6647], ["O", 0.1802, 0.1444, 0.6873], ["O", 0.0222, 0.7295, 0.8258], ["O", 0.0183, 0.1043, 0.8097], ["Sr", 0.5337, 0.2843, 0.7645], ["O", 0.4956, 0.975, 0.892], ["O", 0.4167, 0.8431, 0.6639], ["Ga", 0.1083, 0.6923, 0.8542], ["Ga", 0.673, 0.1841, 0.9438], ["O", 0.2609, 0.1148, 0.831], ["O", 0.3247, 0.6497, 0.9602], ["O", 0.7217, 0.8333, 0.7472], ["O", 0.8633, 0.8819, 0.6665], ["O", 0.0218, 0.7275, 0.6892], ["O", 0.1865, 0.8475, 0.9638], ["O", 0.8286, 0.1775, 0.6175], ["Ga", 0.3574, 0.0235, 0.8857], ["O", 0.2998, 0.9854, 0.6963], ["Ga", 0.4058, 0.8964, 0.6983], ["O", 0.7499, 0.9643, 0.9162], ["O", 0.4827, 0.1753, 0.8655], ["O", 0.4967, 0.4885, 0.6168], ["O", 0.1711, 0.3365, 0.9638], ["Ga", 0.4505, 0.1936, 0.8284], ["O", 0.8183, 0.3806, 0.6645], ["O", 0.1589, 0.4339, 0.9112], ["Sr", 0.4891, 0.6649, 0.655], ["Ga", 0.1694, 0.4848, 0.9469], ["O", 0.4459, 0.6979, 0.748], ["O", 0.9901, 0.9827, 0.6167], ["O", 0.5427, 0.9546, 0.8391], ["O", 0.4889, 0.2853, 0.715], ["O", 0.635, 0.9913, 0.779], ["Ga", 0.5936, 0.8955, 0.7464], ["O", 0.298, 0.3965, 0.8229], ["O", 0.7942, 0.1389, 0.9629], ["O", 0.0197, 0.5078, 0.9594], ["Sr", 0.1741, 0.1897, 0.9259], ["O", 0.2891, 0.5704, 0.6883], ["O", 0.6776, 0.6422, 0.9106], ["O", 0.9874, 0.4907, 0.6173], ["O", 0.8058, 0.1219, 0.8647], ["Sr", 0.1913, 0.9245, 0.788], ["O", 0.3411, 0.6757, 0.6169], ["Sr", 0.3075, 0.4689, 0.8729], ["Ga", 0.504, 0.4635, 0.7164], ["O", 0.534, 0.6445, 0.7998], ["O", 0.6596, 0.3167, 0.6146], ["O", 0.1347, 0.4911, 0.7498], ["Ga", 0.1459, 0.8309, 0.7162], ["O", 0.5286, 0.506, 0.964], ["Sr", 0.6739, 0.4884, 0.6518], ["Sr", 0.0297, 0.9471, 0.8465], ["O", 0.3432, 0.174, 0.9646], ["Sr", 0.6946, 0.2386, 0.7023], ["Ga", 0.8225, 0.8325, 0.6304], ["Ga", 0.8504, 0.0096, 0.8839], ["O", 0.6635, 0.8242, 0.6178], ["O", 0.0443, 0.3141, 0.6858], ["Ga", 0.4064, 0.8153, 0.8612], ["O", 0.4941, 0.0085, 0.6146], ["O", 0.3162, 0.4082, 0.7237], ["O", 0.0782, 0.8984, 0.742], ["Ga", 0.2288, 0.3718, 0.6884], ["Sr", 0.1302, 0.1499, 0.7375], ["O", 0.1678, 0.3117, 0.6177], ["Sr", 0.0727, 0.5486, 0.6674], ["Sr", 0.9391, 0.3571, 0.8862], ["O", 0.7445, 0.3084, 0.8512], ["O", 0.6744, 0.8186, 0.9632], ["Sr", 0.826, 0.4902, 0.8187], ["O", 0.9893, 0.016, 0.9613], ["O", 0.6042, 0.5247, 0.7497], ["Ga", 0.4871, 0.9454, 0.8021], ["Ga", 0.8255, 0.9948, 0.9495], ["O", 0.6155, 0.589, 0.6907], ["Sr", 0.6445, 0.4124, 0.8855], ["Ga", 0.324, 0.0082, 0.9496], ["Ga", 0.6398, 0.1271, 0.8684], ["O", 0.5605, 0.3759, 0.8139], ["O", 0.5555, 0.5395, 0.8575], ["Ga", 0.3341, 0.336, 0.6291], ["O", 0.3434, 0.1764, 0.6164], ["O", 0.8368, 0.6718, 0.962], ["Ga", 0.2849, 0.5944, 0.7261], ["O", 0.7902, 0.3529, 0.7457], ["O", 0.8265, 0.674, 0.6189], ["Sr", 0.0156, 0.6972, 0.9292], ["O", 0.195, 0.8386, 0.6188], ["O", 0.9814, 0.5963, 0.8821], ["O", 0.7931, 0.8461, 0.8641], ["O", 0.2453, 0.6373, 0.8495], ["Ga", 0.4971, 0.163, 0.6287], ["O", 0.2782, 0.194, 0.7749], ["O", 0.477, 0.1064, 0.7994], ["Ga", 0.2068, 0.2153, 0.8075], ["Ga", 0.3618, 0.1794, 0.6879], ["Sr", 0.8309, 0.7649, 0.7109], ["Ga", 0.8303, 0.3347, 0.6292], ["Ga", 0.9559, 0.413, 0.7603], ["O", 0.3707, 0.3781, 0.6656], ["Ga", 0.3546, 0.8374, 0.6292], ["O", 0.2513, 0.0002, 0.9158], ["O", 0.0383, 0.0969, 0.8862], ["Sr", 0.2532, 0.5742, 0.7969], ["Sr", 0.4965, 0.8207, 0.928], ["Sr", 0.1055, 0.9199, 0.6554], ["Sr", 0.8247, 0.139, 0.813], ["Ga", 0.4947, 0.4955, 0.821], ["O", 0.7094, 0.2449, 0.9092], ["O", 0.4761, 0.7185, 0.8829], ["O", 0.6433, 0.319, 0.9619], ["O", 0.4332, 0.3245, 0.9135], ["Ga", 0.6811, 0.6624, 0.9473], ["O", 0.3166, 0.8073, 0.7939], ["O", 0.5736, 0.9865, 0.7166], ["O", 0.2681, 0.7614, 0.7215], ["Ga", 0.5874, 0.6667, 0.7639], ["O", 0.2565, 0.8677, 0.8647], ["O", 0.4992, 0.0223, 0.9587], ["Sr", 0.9716, 0.1417, 0.6509]]}, "definitions": "The barrier for holes is the channel's valence edge less the insulator's, and that for electrons is the insulator's conduction edge less the channel's. By our own rule, the glass's valence edge passes over one filled level for every 20 anions, which in oxides usually puts it 0.2 to 0.7 eV under the highest, and with nitrogen can put it further. Its conduction edge passes over up to as many empty levels that are spread over fewer than ten atoms.", "run_times": ["r²SCAN and HSE06 on the channel's crystal (4 atoms): 11 s on 16 vCPUs (Intel Xeon).", "melt, quench and vibrations of the glass with PET-MAD, 6 runs (115 atoms): 1,985 to 2,246 s each on 4 vCPUs (AMD EPYC).", "r²SCAN relaxation of the glass in the DFT code, 6 runs (115 atoms): 296 to 980 s each on 16 vCPUs (AMD EPYC, Intel Xeon).", "levels of the glass in the DFT code, once with HSE06 and twice with dielectric-dependent PBE0, 6 runs (115 atoms): 406 to 691 s each on 16 vCPUs (AMD EPYC, Intel Xeon).", "melt and quench of the insulator on the channel with PET-MAD, 10 runs (292 atoms): 521 to 1,755 s each on 16 vCPUs (AMD EPYC, Intel Xeon).", "r²SCAN relaxation of the stack in the DFT code, 10 runs (382 atoms): 406 to 912 s each on 16 vCPUs (Intel Xeon)."]}